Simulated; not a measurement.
{"property": "formation energy and charge levels of a defect in a 2D semiconductor or insulator", "host": "monolayer GeS (puckered)", "formula": "GeS", "defect": "an adatom of Ge", "symbol": "Ge_ad", "series": ["Adatoms on monolayer GeS, with what is put in changing", "Monolayers with Ge as an adatom, with the host changing"], "method": "Plane-wave PAW DFT in our DFT code, on a free-standing monolayer that repeats only in its plane, with no symmetry and no vibrations. r²SCAN+rVV10 made 99 rough relaxations in a cell of 48 sites at one k-point, from different sites, remade bonds, random moves and net spins, and from the lowest neutral shapes among 120 relaxations in the learned potential PET-MAD and in another. r²SCAN+rVV10 relaxed the lowest few at each charge in the main cell of 100 sites at Γ, and HSE06, which has no dispersion here, relaxed the lowest few of those, and each charge's shape at the next. r²SCAN+rVV10 also tried HSE06's lowest. rev-vdW-DF2 relaxed only r²SCAN+rVV10's lowest, or failing that HSE06's. Each of these three functionals has its own lattice, which is held. Forces were brought under 0.025 eV/Å. The charges from −2 to +2 were tried. The screened hybrid is a single point on HSE06's structure. It is r²SCAN with a share of exact exchange that follows the sheet's calculated screening, from 12% at short range to 100% at long range. Spin–orbit coupling is only in the values that name it, which are single points with any moment along the normal. Each listed charge's lowest state in the main cell was tested by our DFT code's search for lower electronic states. A charged cell is corrected to a lone defect by our own form of the dielectric-slab correction (after Komsa and others, Phys. Rev. X 4, 031044), with r²SCAN+rVV10's static polarisabilities and the far atoms' potentials. The large cell has 196 sites.", "lab_check_and_known_error": "This kind missed its lab check for levels, sites and ionisation energies, and passed it for the type of doping. The levels were measured by tunnelling in Mo and W dichalcogenides on substrates, while these sheets are free, and are themselves uncertain by 0.1 to 0.35 eV. With spin–orbit shifts added, HSE06's one-electron levels missed 21 measured depths by 0.30 eV on average (14% of the gap, against a mark of 10%), mostly by being shallower, and ordered 87% of clearly different pairs rightly. Its charge transition levels missed 12 by 0.29 eV (15%), the screened hybrid's by 0.27 (14%), and both ordered only 55% rightly. HSE06 had the measured type of doping in 24 of 26 cases, and the site, shape or spin in 10 of 14, some of them measured on thicker crystals, and two hosts' ionisation energies missed by 3% on average. Before doubtful measurements were set aside those were 25 of 29, 10 of 15 and, for three hosts, 6%. No formation energy was checked against a measurement. In r²SCAN+rVV10, and mostly in Mo and W dichalcogenides, a cell about twice as large moved formation energies and levels by 0.02 eV on average (under 1% of the mean energy or gap), though a shallow carrier's can move by 0.2. In that functional VASP repeated 49 formation energies to 0.02 eV on average (0.7% of their mean size), and 99 levels to under 0.01 eV (0.3% of the gap). In 59 cases from across this kind, a search with three times the starts found an HSE06 state that was over 0.1 eV lower (4% of a typical gap) at 10 of 195 charges, by up to 0.85 eV, though at none in a Mo or W dichalcogenide.", "definitions": "A defect counts as named while its guests stay near their sites and no other atom leaves its own by most of a bond. Other defects of the same atoms, such as swaps, weren't searched in full. Charge transition levels are thermodynamic, between the lowest shapes and spins found at each charge, and include the weakly screened energy of charging a sheet in vacuum. Of the band gaps, only the screened hybrid's and G₀W₀'s have that energy too, so a level just beyond another method's edge (a negative depth) can be inside a free sheet's gap. The screened hybrid's depths can be a few tenths of an eV too large, as its gap is mostly wider than G₀W₀'s and lacks spin–orbit coupling. A substrate or a dielectric would narrow the gap, and make donors and acceptors shallower. A carrier spreads over the cell if its mean weight on the outer half of the atoms is over 60% of that on all. A charge that is only such a carrier isn't counted, and a method that doesn't hold a charge has no value for its levels. A defect that is positive at mid-gap acts as a donor, and one that is negative as an acceptor, while a neutral one may still be a deep trap. There two charges are given where a level lies within 0.1 eV, and a neutral defect's spread carrier counts as given up. The screening length is 2π times the in-plane polarisability. One-electron levels are Kohn–Sham eigenvalues above that method's valence band, aligned by the far atoms with no charge correction. They're among the ten bands on either side of the last filled one, less those that spread over the cell. Without spin or spin–orbit coupling each holds two electrons. HSE06's solid reservoirs have r²SCAN+rVV10's cells, which are scaled to its own minimum unless they hold layers, chains or molecules. In a limit that is rich in one of the host's elements, the monolayer sets the other's, and no further compound is considered. A method in which the monolayer is unstable against its elements has no such limits. Heights count from the bent sheet, and nearest atoms are in Å from the defect's middle, with z along the normal. Moments are Hirshfeld's. A small v is a vacancy.", "notes": ["Ge_ad(-1) is counted, in r²SCAN+rVV10 and the runs that start from it, with another shape. There: One Ge lies 1.32 Å beyond the sheet's outer plane of atoms, with 1 S at 2.34 Å and 2 Ge at 2.60 Å. Of the host's atoms, these have drawn apart: Ge–S from 2.41 to 2.97 Å (×2). The sheet bends by 0.3 Å across the cell.", "Ge_ad(-1) fits the model of its charge poorly, so its correction is less sure.", "Ge_ad(-2) bends or strains the whole cell, so its energy depends on the cell's size.", "Ge_ad(-2) fits the model of its charge poorly, so its correction is less sure."], "host_values": {"lattice_constants_Å": {"HSE06": [3.543, 4.653], "r²SCAN+rVV10": [3.533, 4.606], "rev-vdW-DF2": [3.67, 4.376]}, "bonds_in_HSE06_Å": {"Ge–S": [2.4, 2.41]}, "band_gap_eV": {"HSE06": 2.46, "screened hybrid": 3.46, "r²SCAN+rVV10": 1.98, "rev-vdW-DF2": 1.65, "r²SCAN+rVV10 with spin–orbit coupling": 1.96, "G₀W₀ from r²SCAN, on HSE06's structure": 3.44}, "valence_band_from_the_vacuum_eV": {"HSE06": -5.59, "screened hybrid": -6.14, "r²SCAN+rVV10": -5.34, "rev-vdW-DF2": -5.16, "r²SCAN+rVV10 with spin–orbit coupling": -5.34}, "static_screening_length_in_r²SCAN+rVV10_Å": 34.8, "carriers_trapped_by_the_perfect_sheet": {"about": "In the same cells and methods, the sheet with no defect was searched for a pair of holes or of electrons that traps itself, from joined atoms and broken bonds, and in HSE06 for a single carrier, from a few distortions. A positive depth means that they are lower trapped than in the band, and a negative one that the state is metastable. No barrier to trapping was calculated, and none of this was checked against a measurement.", "states": [{"carriers": "an electron", "structure_in_HSE06": "No bond is made or broken. The sheet bends by 0.1 Å across the cell. The largest moment is 0.28 μB, on Ge.", "transition": "(0/-1)", "below_the_conduction_band_eV": {"HSE06": -0.33, "screened hybrid": 0.19}}, {"carriers": "two electrons", "structure_in_HSE06": "One S lies 0.87 Å outwards and 0.64 Å sideways from a site of S, with 2 Ge at 2.31 Å. From it, that site's other neighbours are 1 Ge at 3.06 Å. Of the host's atoms, these have drawn apart: Ge–S from 2.41 to 3.12 Å and Ge–S from 2.41 to 3.13 Å. The sheet bends by 0.4 Å across the cell.", "transition": "(0/-2)", "below_the_conduction_band_eV": {"HSE06": -0.29, "screened hybrid": 0.2, "r²SCAN+rVV10": -0.5}}, {"carriers": "a hole", "structure_in_HSE06": "No bond is made or broken. The sheet bends by 0.2 Å across the cell. The largest moment is 0.40 μB, on Ge.", "transition": "(+1/0)", "above_the_valence_band_eV": {"HSE06": -0.45, "screened hybrid": 0.01}}, {"carriers": "two holes", "structure_in_HSE06": "One S lies 0.40 Å outwards and 1.13 Å sideways from a site of S, with 3 Ge at 2.27, 2.50 and 2.58 Å. From it, that site's other neighbours are 1 Ge at 4.03 Å. The sheet bends by 0.5 Å across the cell.", "transition": "(+2/0)", "above_the_valence_band_eV": {"HSE06": -0.61, "screened hybrid": -0.24, "r²SCAN+rVV10": -0.97}}]}, "formation_energy_eV_per_formula_unit": {"HSE06": -0.44, "r²SCAN+rVV10": -0.32, "rev-vdW-DF2": -0.46}}, "formation_energy_when_neutral_eV": {"from diamond-structure Ge": {"HSE06": 1.62, "r²SCAN+rVV10": 1.71, "rev-vdW-DF2": 1.49, "r²SCAN+rVV10 in the large cell": 1.73}, "Ge-rich": {"HSE06": 1.62, "r²SCAN+rVV10": 1.71, "rev-vdW-DF2": 1.49}, "S-rich": {"HSE06": 2.07, "r²SCAN+rVV10": 2.03, "rev-vdW-DF2": 1.95}}, "energy_released_as_the_free_neutral_atom_joins_the_sheet_eV": {"HSE06": 2.1, "r²SCAN+rVV10": 2.35, "rev-vdW-DF2": 2.34, "r²SCAN+rVV10 in the large cell": 2.33}, "charge_with_the_Fermi_level_at_mid_gap": {"HSE06": "0", "screened hybrid": "0", "r²SCAN+rVV10": "0", "rev-vdW-DF2": "0"}, "charges_stable_within_the_gap": {"HSE06": [2, 1, 0, -1], "screened hybrid": [2, 1, 0, -1, -2]}, "charge_transition_levels": [{"transition": "(+2/+1)", "from_the_vacuum_eV": {"HSE06": -5.25, "screened hybrid": -5.43, "r²SCAN+rVV10": -5.39, "rev-vdW-DF2": -5.26, "r²SCAN+rVV10 with spin–orbit coupling": -5.4, "r²SCAN+rVV10 in the large cell": -5.4}, "above_the_valence_band_eV": {"HSE06": 0.34, "screened hybrid": 0.71, "r²SCAN+rVV10": -0.06, "rev-vdW-DF2": -0.1, "r²SCAN+rVV10 with spin–orbit coupling": -0.06, "r²SCAN+rVV10 in the large cell": -0.07}, "below_the_conduction_band_eV": {"HSE06": 2.12, "screened hybrid": 2.75, "r²SCAN+rVV10": 2.04, "rev-vdW-DF2": 1.76, "r²SCAN+rVV10 with spin–orbit coupling": 2.02, "r²SCAN+rVV10 in the large cell": 2.05}}, {"transition": "(+1/0)", "from_the_vacuum_eV": {"HSE06": -4.77, "screened hybrid": -4.8, "r²SCAN+rVV10": -4.75, "rev-vdW-DF2": -4.72, "r²SCAN+rVV10 with spin–orbit coupling": -4.76, "r²SCAN+rVV10 in the large cell": -4.74}, "above_the_valence_band_eV": {"HSE06": 0.82, "screened hybrid": 1.35, "r²SCAN+rVV10": 0.58, "rev-vdW-DF2": 0.44, "r²SCAN+rVV10 with spin–orbit coupling": 0.58, "r²SCAN+rVV10 in the large cell": 0.59}, "below_the_conduction_band_eV": {"HSE06": 1.64, "screened hybrid": 2.11, "r²SCAN+rVV10": 1.4, "rev-vdW-DF2": 1.22, "r²SCAN+rVV10 with spin–orbit coupling": 1.38, "r²SCAN+rVV10 in the large cell": 1.39}}, {"transition": "(0/-1)", "caution": "Some of these results are doubtful; see the notes after them.", "from_the_vacuum_eV": {"HSE06": -3.35, "screened hybrid": -3.44, "r²SCAN+rVV10": -3.45, "rev-vdW-DF2": -3.52, "r²SCAN+rVV10 with spin–orbit coupling": -3.45, "r²SCAN+rVV10 in the large cell": -3.43}, "above_the_valence_band_eV": {"HSE06": 2.24, "screened hybrid": 2.7, "r²SCAN+rVV10": 1.89, "rev-vdW-DF2": 1.64, "r²SCAN+rVV10 with spin–orbit coupling": 1.88, "r²SCAN+rVV10 in the large cell": 1.9}, "below_the_conduction_band_eV": {"HSE06": 0.22, "screened hybrid": 0.76, "r²SCAN+rVV10": 0.1, "rev-vdW-DF2": 0.02, "r²SCAN+rVV10 with spin–orbit coupling": 0.07, "r²SCAN+rVV10 in the large cell": 0.08}, "notes_on_the_results": {"caution": ["At the charge -1, r²SCAN+rVV10 has another shape or spin than HSE06, and rev-vdW-DF2 starts from that."]}}, {"transition": "(-1/-2)", "caution": "Some of these results are doubtful; see the notes after them.", "from_the_vacuum_eV": {"HSE06": -3.08, "screened hybrid": -3.09, "r²SCAN+rVV10": -3.04, "rev-vdW-DF2": -3.0, "r²SCAN+rVV10 with spin–orbit coupling": -3.04, "r²SCAN+rVV10 in the large cell": -3.13}, "above_the_valence_band_eV": {"HSE06": 2.51, "screened hybrid": 3.06, "r²SCAN+rVV10": 2.3, "rev-vdW-DF2": 2.15, "r²SCAN+rVV10 with spin–orbit coupling": 2.29, "r²SCAN+rVV10 in the large cell": 2.2}, "below_the_conduction_band_eV": {"HSE06": -0.05, "screened hybrid": 0.4, "r²SCAN+rVV10": -0.32, "rev-vdW-DF2": -0.5, "r²SCAN+rVV10 with spin–orbit coupling": -0.34, "r²SCAN+rVV10 in the large cell": -0.22}, "notes_on_the_results": {"caution": ["At the charge -1, r²SCAN+rVV10 has another shape or spin than HSE06, and rev-vdW-DF2 starts from that."]}}], "agreement_of_the_methods": "HSE06, r²SCAN+rVV10 and rev-vdW-DF2 agree on the sign of the formation energy from the elements, and span 0.22 eV, or 13% of the largest. HSE06, screened hybrid, r²SCAN+rVV10 and rev-vdW-DF2 agree on its charge at mid-gap. From the vacuum, the 4 functionals' (+2/+1) levels span 0.18 eV, or 7% of HSE06's gap. From the vacuum, the 4 functionals' (+1/0) levels span 0.08 eV, or 3% of HSE06's gap. From the vacuum, the 4 functionals' (0/-1) levels span 0.17 eV, or 7% of HSE06's gap. From the vacuum, the 4 functionals' (-1/-2) levels span 0.09 eV, or 4% of HSE06's gap.", "states": [{"charge": 2, "method": "HSE06", "net_spin_μB": 0, "structure": "One Ge lies 1.28 Å beyond the sheet's outer plane of atoms, with 1 S at 2.36 Å and 2 Ge at 2.63 Å. The sheet bends by 0.4 Å across the cell.", "Bader_charges_e": ["Ge +0.61"], "one_electron_levels_in_the_gap_eV": {"HSE06": ["1.94: empty, 65% on Ge, 35% on S", "2.21: empty, 62% on Ge, 38% on S", "2.42: empty, 65% on Ge, 36% on S"], "r²SCAN+rVV10 with spin–orbit coupling": ["1.38 (×2): empty", "1.63 (×2): empty", "1.88 (×2): empty"]}, "charge_correction_eV": 2.68, "nearest_atoms": ["Ge 0.00 0.00 2.22", "S 0.00 1.70 0.59", "Ge 1.60 -1.38 0.65", "Ge -1.59 -1.38 0.65", "S 0.00 -3.04 0.46"], "next_states_found": [{"higher_by_eV": {"HSE06": 0.13}, "net_spin_μB": 0, "structure": "One Ge lies 1.18 Å beyond the sheet's outer plane of atoms, in a hollow, with 2 S at 2.44 Å and 1 Ge at 2.57 Å. The sheet bends by 0.4 Å across the cell."}]}, {"charge": 1, "method": "HSE06", "net_spin_μB": 1, "structure": "One Ge lies 1.36 Å beyond the sheet's outer plane of atoms, bridging two atoms, with 1 S at 2.37 Å and 1 Ge at 2.54 Å. The sheet bends by 0.2 Å across the cell.", "largest_moments_μB": ["Ge 0.43", "Ge 0.16", "S 0.12", "Ge 0.06"], "Bader_charges_e": ["Ge +0.42"], "one_electron_levels_in_the_gap_eV": {"HSE06": ["0.72: up, filled, 70% on Ge, 30% on S", "2.30: up, empty, 65% on Ge, 35% on S", "1.79: down, empty, 70% on Ge, 30% on S"], "r²SCAN+rVV10 with spin–orbit coupling": ["0.57: filled", "1.32: empty", "1.80: empty"]}, "charge_correction_eV": 0.68, "nearest_atoms": ["Ge 0.00 0.00 2.49", "S -0.34 1.58 0.76", "Ge 1.18 -1.54 0.85", "Ge -2.16 -1.48 1.19", "S -0.47 -3.16 0.81"]}, {"charge": 0, "method": "HSE06", "net_spin_μB": 0, "structure": "One Ge lies 1.28 Å beyond the sheet's outer plane of atoms, with 1 S at 2.37 Å and 2 Ge at 2.51 and 2.66 Å. Of the host's atoms, these have drawn apart: Ge–S from 2.41 to 3.20 Å. The sheet bends by 0.1 Å across the cell.", "Bader_charges_e": ["Ge +0.27"], "one_electron_levels_in_the_gap_eV": {"HSE06": ["0.63: filled, 73% on Ge, 27% on S"], "r²SCAN+rVV10 with spin–orbit coupling": ["0.59 (×2): filled", "1.88 (×2): empty"]}, "nearest_atoms": ["Ge 0.00 0.00 2.49", "S -0.24 1.60 0.76", "Ge 1.17 -1.59 0.95", "Ge -2.05 -1.34 1.45", "S -0.47 -3.20 1.01"], "next_states_found": [{"higher_by_eV": {"HSE06": 0.01}, "net_spin_μB": 0, "structure": "One Ge lies 0.06 Å outwards and 1.21 Å sideways from a site of Ge, with 2 S at 2.37 and 2.43 Å and 2 Ge at 2.58 and 2.65 Å. From it, that site's other neighbours are 1 S at 3.82 Å. One Ge lies 1.25 Å beyond the sheet's outer plane of atoms, in a hollow, with 2 S at 2.34 and 2.36 Å and 1 Ge at 2.58 Å. Of the host's atoms, these have drawn apart: Ge–S from 2.41 to 3.51 Å. The sheet bends by 0.4 Å across the cell."}]}, {"charge": -1, "method": "HSE06", "net_spin_μB": 1, "structure": "One Ge lies 0.27 Å outwards and 1.10 Å sideways from a site of Ge, with 2 S at 2.34 and 2.48 Å and 1 Ge at 2.65 Å. From it, that site's other neighbours are 1 S at 3.45 Å. One Ge lies 1.28 Å beyond the sheet's outer plane of atoms, with 1 S at 2.36 Å and 2 Ge at 2.53 and 2.71 Å. Of the host's atoms, these have drawn apart: Ge–S from 2.41 to 3.35 Å. The sheet bends by 0.2 Å across the cell.", "largest_moments_μB": ["Ge 0.34", "Ge 0.21", "S 0.15"], "Bader_charges_e": ["Ge +0.72", "Ge +0.22"], "one_electron_levels_in_the_gap_eV": {"HSE06": ["0.26: up, filled, 58% on Ge, 42% on S", "1.08: up, filled, 69% on Ge, 31% on S", "0.31: down, filled, 61% on Ge, 39% on S", "2.03: down, empty, 69% on Ge, 31% on S"], "r²SCAN+rVV10 with spin–orbit coupling": ["0.56: filled", "0.72: filled", "1.07: filled", "1.68: empty"]}, "charge_correction_eV": 0.62, "nearest_atoms": ["Ge 1.02 -0.69 1.68", "Ge -3.12 1.23 2.54", "S 1.79 0.08 -0.55", "S 0.38 -2.91 1.30", "S -3.28 2.79 0.78", "Ge -1.53 -0.17 1.15", "S 3.92 -2.46 1.14", "Ge -4.83 -0.46 1.28", "Ge 3.68 1.55 -0.98", "S 3.78 2.53 1.21", "Ge 5.60 -0.93 1.53", "S 0.22 2.69 0.99", "S -3.04 -2.02 1.03", "Ge 0.36 -3.01 -1.01"], "next_states_found": [{"higher_by_eV": {"HSE06": 0.01}, "net_spin_μB": 1, "structure": "One Ge lies 1.33 Å beyond the sheet's outer plane of atoms, with 1 S at 2.36 Å and 2 Ge at 2.61 Å. Of the host's atoms, these have drawn apart: Ge–S from 2.41 to 3.04 Å (×2). The sheet bends by 0.3 Å across the cell."}, {"higher_by_eV": {"HSE06": 0.22}, "net_spin_μB": 1, "structure": "One Ge lies 1.08 Å outwards and 0.84 Å sideways from a site of Ge, with 2 S at 2.40 and 2.44 Å and 1 Ge at 2.59 Å. From it, that site's other neighbours are 1 S at 3.89 Å. One Ge lies 1.46 Å beyond the sheet's outer plane of atoms, with 1 S at 2.38 Å and 2 Ge at 2.59 and 2.62 Å. The sheet bends by 0.2 Å across the cell."}]}, {"charge": -2, "method": "HSE06", "net_spin_μB": 0, "structure": "One Ge lies 0.29 Å outwards and 1.10 Å sideways from a site of Ge, with 2 S at 2.35 and 2.49 Å and 1 Ge at 2.63 Å. From it, that site's other neighbours are 1 S at 3.46 Å. One Ge lies 1.21 Å beyond the sheet's outer plane of atoms, with 1 S at 2.35 Å and 2 Ge at 2.51 and 2.60 Å. Of the host's atoms, these have drawn apart: Ge–S from 2.41 to 3.24 Å and Ge–S from 2.41 to 3.37 Å. The sheet bends by 0.3 Å across the cell.", "Bader_charges_e": ["Ge +0.68", "Ge +0.08"], "one_electron_levels_in_the_gap_eV": {"HSE06": ["0.39: filled, 67% on Ge, 33% on S", "0.96: filled, 75% on Ge, 25% on S"], "r²SCAN+rVV10 with spin–orbit coupling": ["0.33 (×2): filled", "0.88 (×2): filled"]}, "charge_correction_eV": 2.53, "nearest_atoms": ["Ge 1.01 -0.69 1.77", "Ge -3.11 1.25 2.55", "S 1.83 0.06 -0.45", "S 0.41 -2.93 1.43", "S -3.22 2.81 0.80", "Ge -1.52 -0.18 1.24", "Ge -4.90 -0.29 1.46", "S 3.90 -2.50 1.21", "Ge 3.73 1.51 -0.89", "S -3.08 -1.98 1.20", "S 3.82 2.53 1.28", "S 0.26 2.69 1.03", "Ge 5.61 -1.02 1.63", "Ge 0.34 -2.99 -0.88"]}], "lowest_neutral_shapes_of_the_search": [{"method": "r²SCAN+rVV10, roughly, in the small cell", "above_the_lowest_eV": 0.0, "net_spin_μB": 0, "structure": "One Ge lies 1.27 Å beyond the sheet's outer plane of atoms, with 1 S at 2.36 Å and 2 Ge at 2.49 and 2.65 Å. Of the host's atoms, these have drawn apart: Ge–S from 2.41 to 3.12 Å."}, {"method": "r²SCAN+rVV10, roughly, in the small cell", "above_the_lowest_eV": 0.1, "net_spin_μB": 0, "structure": "One Ge lies 0.05 Å outwards and 1.15 Å sideways from a site of Ge, with 2 S at 2.38 and 2.43 Å and 2 Ge at 2.57 and 2.62 Å. From it, that site's other neighbours are 1 S at 3.76 Å. One Ge lies 1.23 Å beyond the sheet's outer plane of atoms, in a hollow, with 2 S at 2.34 Å and 1 Ge at 2.57 Å. Of the host's atoms, these have drawn apart: Ge–S from 2.41 to 3.38 Å. The sheet bends by 0.2 Å across the cell."}, {"method": "r²SCAN+rVV10, roughly, in the small cell", "above_the_lowest_eV": 0.21, "net_spin_μB": 0, "structure": "One Ge lies 0.95 Å outwards and 0.80 Å sideways from a site of Ge, with 2 S at 2.37 and 2.41 Å and 1 Ge at 2.61 Å. From it, that site's other neighbours are 1 S at 3.62 Å. One Ge lies 1.51 Å beyond the sheet's outer plane of atoms, in a hollow, with 1 S at 2.39 Å and 2 Ge at 2.55 and 2.61 Å."}, {"method": "r²SCAN+rVV10, roughly, in the small cell", "above_the_lowest_eV": 0.96, "net_spin_μB": 0, "structure": "One Ge lies 1.37 Å beyond the sheet's outer plane of atoms, in a hollow, with 2 S at 2.43 Å and 1 Ge at 2.63 Å. The sheet bends by 0.2 Å across the cell."}], "run_times": ["r²SCAN+rVV10 single point in our DFT code (48 atoms): 17 s on 4 vCPUs (AMD EPYC).", "r²SCAN+rVV10 rough relaxations of the search, up to eight in turn, in our DFT code, 18 runs (49 atoms): 144 to 1,592 s each on 4 vCPUs (AMD EPYC, Intel Xeon).", "relaxations with a learned potential, and not DFT (49 atoms): 7 s on one shared H100.", "relaxations with the learned potential PET-MAD, and not DFT (49 atoms): 141 s on 16 vCPUs (AMD EPYC).", "r²SCAN+rVV10 single point in our DFT code, 7 runs (100 to 101 atoms): 28 to 86 s each on 16 vCPUs (AMD EPYC, Intel Xeon).", "r²SCAN+rVV10 relaxation in our DFT code, 11 runs (101 atoms): 53 to 332 s each on 16 vCPUs (AMD EPYC, Intel Xeon).", "HSE06 single point in our DFT code (100 atoms): 12 s on one H200.", "HSE06 relaxation in our DFT code, 17 runs (101 atoms): 10 to 32 s each on one H200.", "HSE06 search for a lower electronic state in our DFT code, 5 runs (101 atoms): 22 to 26 s each on one H200.", "r²SCAN+rVV10 search for a lower electronic state in our DFT code, 8 runs (101 atoms): 73 to 302 s each on 16 vCPUs (AMD EPYC, Intel Xeon).", "screened hybrid single point in our DFT code (100 atoms): 23 s on one H200.", "screened hybrid single point with a search for a lower electronic state in our DFT code, 5 runs (101 atoms): 29 to 69 s each on one H200.", "rev-vdW-DF2 single point in our DFT code (100 atoms): 49 s on 16 vCPUs (Intel Xeon).", "rev-vdW-DF2 relaxation with a search for a lower electronic state in our DFT code, 5 runs (101 atoms): 57 to 167 s each on 16 vCPUs (AMD EPYC, Intel Xeon).", "r²SCAN+rVV10 spin–orbit single point in our DFT code (100 atoms): 9 s on one H200.", "r²SCAN+rVV10 spin–orbit single point with a search for a lower electronic state in our DFT code, 5 runs (101 atoms): 9 to 22 s each on one H200.", "r²SCAN+rVV10 single point in our DFT code (196 atoms): 10 s on one H200.", "r²SCAN+rVV10 relaxation in our DFT code, 5 runs (197 atoms): 15 to 24 s each on one H200.", "HSE06 search for a lower electronic state in our DFT code, 2 runs (101 atoms): 1,613 to 1,866 s each on 16 vCPUs (Intel Xeon)."]}